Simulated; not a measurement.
{"formula": "GdBiO3", "space_group": "R-3", "property": "band gap", "method": {"name": "HSE06, without phonons or spin–orbit coupling, but for the values that name the coupling", "program": "dft", "known_error": "In our tests on 56 compounds of Tl, Pb or Bi, HSE06 without spin–orbit coupling missed the measured gap by 0.5 eV on average, and was usually too wide."}, "notes": ["That is with the moments along c, and is only an estimate, since a magnet's band edges may be other states in the two methods.", "Coordinates of k are in the reciprocal axes of the conventional cell.", "The remaining notes are on the crystal's structure and ground state.", "r²SCAN can choose the wrong magnetic order, or give one to a crystal that really has none."], "structure": {"cell": {"a": 6.103, "c": 14.778}, "sites": [["Gd", "6c", 0, 0, 0.1365], ["Bi", "6c", 0, 0, 0.3562], ["O", "18f", 0.0405, 0.2867, 0.7454]], "relaxed_in": "r²SCAN", "starting_structure": "a calculated one from the Alexandria database"}, "values": {"band_gap_eV": 3.89, "gap_type": "direct", "valence_top_at": "zone-boundary point k = (0, 0, 1.5)", "conduction_bottom_at": "zone-boundary point k = (0, 0, 1.5)", "least_direct_gap_eV": 3.89, "band_gap_with_spin_orbit_eV": 3.68}, "measured": ["Measured on BiGdO3 (fluorite-type cubic, Fm-3m): band gap 2.25 eV (powder, UV-Vis diffuse reflectance)."], "ground_state": {"method": "r²SCAN", "program": "dft", "energy_above_hull_meV_per_atom": 81, "band_gap_eV": 3.13, "band_gap_with_spin_orbit_eV": 2.92, "magnetic_order": "antiferromagnetic"}, "notes_on_the_results": {"notes": ["The gap with spin–orbit coupling is HSE06's, less the 0.21 eV that the coupling takes from the gap in r²SCAN on this structure."]}, "run_times": {"this_property": ["HSE06 single point with band energies (10 atoms, 3×3×3 k-mesh, bands at 4 k-points, spin-polarised): 24 s on 16 vCPUs (AMD EPYC)."]}}